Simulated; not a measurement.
{"formula": "GeAs4Se7", "space_group": "P-3m1", "property": "Bader charges", "method": {"name": "r²SCAN+rVV10, with Bader's analysis of the density", "program": "our DFT code", "known_error": "In our tests on over 100 crystals, our DFT code's and VASP's mean charges of an element differed by 0.01 e in the median, and by about 0.3 e at most, in perchlorates, where our DFT code's match a calculation with all the electrons."}, "notes": ["Sites are numbered by element in the order of the structure's list, and are given only where an element's atoms differ by 0.05 e or more.", "A Bader charge is not an oxidation state: in a salt it's usually smaller, and in an alloy it also counts how the atoms share the space.", "Our own script averages the atoms' charges, and gives any maximum of the density on a bond between two like atoms of a non-metal or metalloid to those atoms."], "caution": "The crystal's structure or ground state is in some doubt; see the notes after the results.", "values": {"mean_charges_e": {"Ge": 0.73, "As": 0.61, "Se": -0.45}, "charges_of_unlike_sites_e": {"Se1": -0.51, "Se2": -0.36, "Se3": -0.36, "Se4": -0.61}, "mean_basin_volumes_Å3": {"Ge": 16.9, "As": 17.7, "Se": 26.7}}, "structure": {"cell": {"a": 3.799, "c": 21.958}, "sites": [["Ge", "1a", 0, 0, 0], ["As", "2d", "1/3", "2/3", 0.1562], ["As", "2d", "1/3", "2/3", 0.4207], ["Se", "1b", 0, 0, 0.5], ["Se", "2c", 0, 0, 0.2211], ["Se", "2d", "1/3", "2/3", 0.6451], ["Se", "2d", "1/3", "2/3", 0.9245]], "relaxed_in": "r²SCAN+rVV10", "starting_structure": "a calculated one from the Alexandria database"}, "ground_state": {"method": "r²SCAN+rVV10", "program": "our DFT code", "energy_above_hull_meV_per_atom": 59, "magnetic_order": "none"}, "notes_on_the_results": {"notes": ["The remaining notes are on the crystal's structure and ground state.", "At its size, the gap in r²SCAN+rVV10 is typically 20 to 40% too narrow, by our tests, and can be under half the real one."]}, "run_times": {"this_property": ["Our DFT code, r²SCAN+rVV10 single point with Bader charges (12 atoms, 200 k-points): 28 s on 4 vCPUs (AMD EPYC)."]}}